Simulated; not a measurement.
{"formula": "Ni5SnAs", "space_group": "P4/mmm", "property": "optical response and colour of a metal", "method": {"name": "r²SCAN", "program": "dft", "known_error": "In our tests on 21 metals, its reflectance near 633 nm missed the measured one by 4 percentage points in the median, but by 19 to 28 in copper, TiN and AuAl₂, and in an earlier test by 38 in VN."}, "notes": ["The spectrum is that of independent particles, without local fields or spin–orbit coupling. The free electrons' damping isn't calculated, but taken as 0.1 eV. The transitions between bands are smeared by 0.1 eV, and their lifetimes, which would smooth peaks and dips, are left out.", "A reflectance is a flat surface's at normal incidence, and the colour is that of its mirror reflection in daylight. They and ε are means over polarisations. The film is free-standing and has that mean ε, and the sunlight is AM1.5G. The sphere is far smaller than the wavelength, and a value for a range is a mean over photon energy.", "The lowest plasmon is taken as the first energy at which ε₁ rises through zero with an ε₂ under 2, or under 5 if that zero is sharp. The strongest peak of energy loss can lie far higher. Over 8 eV ε₁ often grazes zero, so the plasmon can be many eV wide, and another zero could have counted. Its energy hasn't been tested against measurement."], "values": {"unscreened_plasma_energy_of_free_electrons_eV": 3.78, "least_unscreened_plasma_energy_over_polarisations_eV": 3.71, "polarisation_of_plasmon_and_onset": "none, as they are those of the mean ε", "lowest_plasmon_eV": 16.94, "interband_onset_eV": null, "reflectance_percent": {"450 nm": 44, "550 nm": 57, "633 nm": 61, "650 nm": 61}, "permittivity_at_633_nm": {"ε1": -6.6, "ε2": 18}, "interband_ε2": {"0.5 eV": 57, "0.75 eV": 59, "1 eV": 47, "1.25 eV": 43, "1.5 eV": 26, "2 eV": 17, "3 eV": 11, "5 eV": 7.3}, "plasmonic_quality_−ε1/ε2_at_633_nm": 0.37, "colour_CIELAB": {"L*": 80, "a*": -1, "b*": 12, "C*": 12}, "sunlight_absorbed_by_an_opaque_piece_percent": 39, "daylight_through_a_10_nm_film_percent": 29, "width_of_hyperbolic_range_eV": 0.0, "absorption_of_a_small_sphere_in_water_um2_per_um3": {"400 to 700 nm": 21, "700 to 1350 nm": 4.4}, "mean_interband_ε2_from_800_to_2500_nm": 46}, "structure": {"cell": {"a": 3.742, "c": 6.395}, "sites": [["Ni", "1a", 0, 0, 0], ["Ni", "4i", 0, 0.5, 0.2845], ["Sn", "1c", 0.5, 0.5, 0], ["As", "1b", 0, 0, 0.5]], "relaxed_in": "r²SCAN", "starting_structure": "a calculated one from the Open Quantum Materials Database"}, "ground_state": {"method": "r²SCAN", "program": "dft", "energy_above_hull_meV_per_atom": 0, "magnetic_order": "none"}, "notes_on_the_results": {"notes": ["The free electrons' plasma energy is 3.78 eV (3.7 across c and 3.9 along c). The mean ε₁ first rises through zero at 0.58 eV, but with an ε₂ of 62 that is too damped to count as a plasmon. The lowest zero that is sharp, or has little loss, is the plasmon at 16.94 eV.", "Up to 8 eV, the mean ε₂ of the transitions between bands has a local peak of 58 at 0.7 eV. It is already over 1 at 0.3 eV, the lowest energy that is looked at, so no onset is given. A clear window, in which it stays under 1 just above the plasmon, is looked for only where the plasmon lies under 5 eV.", "At 633 nm, depending on the polarisation, it reflects 62% across c and 58% along c, a contrast of 4 points.", "The absorption of a small sphere of it in water has no strong, clear peak between 0.5 and 5 eV, but rises to 53 μm² per μm³ by 5 eV. The sphere's plasmon needs ε₁ near −3.5 and a small ε₂.", "From 5.78 eV to 6.25 eV, ε₁ is negative for one polarisation and positive for another, and that is the widest of several such stretches. But to count as hyperbolic it has to be larger in size than ε₂ in both, and no such range is 0.05 eV wide. Within that stretch it comes nearest at 6.00 eV, where ε is 1.3 + 7.1i across c and −1.3 + 7.0i along c."]}, "run_times": {"this_property": ["r²SCAN single point with independent-particle optics (7 atoms, 640 k-points, 320-point k-mesh for the optics, 117 bands, k·p interpolation between the k-points): 79 s on 4 vCPUs (AMD EPYC)."]}}